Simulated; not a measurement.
{"formula": "Ca4AsNSe", "space_group": "I4mm", "property": "Raman spectrum", "method": {"name": "harmonic modes at Γ, from force constants, Born charges and Raman tensors by perturbation theory in r²SCAN, with Placzek's formula for a powder's areas at 532 nm and 300 K, off resonance", "program": "The DFT code, with our own scripts for the modes, their symmetries and their areas", "known_error": "In our tests on 40 insulators, half of 110 measured Raman lines were met within 1.4%, and nine in ten within 7%; the line of largest area was the one that is measured strongest in 8 of 10 crystals (whose spectra we took from memory), and no efficiency was set against a measured one."}, "notes": ["Strongest means of largest area. Widths aren't calculated, and a narrow line may stand taller.", "Only a few kinds of bond are examined in naming a mode's motion, so it may also stretch others.", "Stability away from Γ wasn't calculated.", "The remaining notes are on the crystal's structure and ground state.", "The gap in r²SCAN is typically 20 to 30% too narrow, by our tests."], "caution": "Some of these results are doubtful; see the notes after them.", "values": {"lines_allowed_by_symmetry": 12, "strongest_line_cm-1": 371, "strongest_line_percent_of_area": 42, "strongest_line_efficiency_1e-9_per_cm_per_sr": 500, "total_efficiency_1e-9_per_cm_per_sr": 1200, "lines": [{"frequency_cm-1": 84, "symmetry": "E", "area_percent_of_strongest": 3, "kinetic_energy_and_motion": "Se 63%, Ca 36%"}, {"frequency_cm-1": 98, "symmetry": "E", "area_percent_of_strongest": 5, "kinetic_energy_and_motion": "As 54%, Ca 37%"}, {"frequency_cm-1": 125, "symmetry": "E", "area_percent_of_strongest": 2, "kinetic_energy_and_motion": "Ca 97%"}, {"frequency_cm-1": 142, "symmetry": "E", "area_percent_of_strongest": 15, "kinetic_energy_and_motion": "Ca 76%, As 21%"}, {"frequency_cm-1": 150, "symmetry": "B1", "area_percent_of_strongest": "<1", "kinetic_energy_and_motion": "Ca 100%"}, {"frequency_cm-1": 150, "symmetry": "A1", "area_percent_of_strongest": 49, "kinetic_energy_and_motion": "Se 75%, Ca 16%"}, {"frequency_cm-1": 175, "symmetry": "A1", "area_percent_of_strongest": 11, "kinetic_energy_and_motion": "As 62%, Ca 38%"}, {"frequency_cm-1": 197, "symmetry": "A1", "area_percent_of_strongest": 34, "kinetic_energy_and_motion": "Ca 83%"}, {"frequency_cm-1": 256, "symmetry": "A1", "area_percent_of_strongest": 4, "kinetic_energy_and_motion": "Ca 97%"}, {"frequency_cm-1": 261, "symmetry": "E", "area_percent_of_strongest": 3, "kinetic_energy_and_motion": "Ca 86%"}, {"frequency_cm-1": 371, "symmetry": "A1", "area_percent_of_strongest": 100, "kinetic_energy_and_motion": "N 81%, Ca 18%; stretches Ca–N"}, {"frequency_cm-1": 439, "symmetry": "E", "area_percent_of_strongest": 15, "kinetic_energy_and_motion": "N 81%, Ca 19%; stretches Ca–N"}], "optical_modes_by_where_symmetry_allows_them": {"Raman": "B1", "Raman and infrared": "5A1 + 6E"}, "mean_electronic_permittivity": 6.47}, "structure": {"cell": {"a": 4.637, "c": 15.121}, "sites": [["Ca", "2a", 0, 0, 0], ["Ca", "2a", 0, 0, 0.3279], ["Ca", "4b", 0, 0.5, 0.1597], ["As", "2a", 0, 0, 0.5237], ["N", "2a", 0, 0, 0.1725], ["Se", "2a", 0, 0, 0.8047]], "relaxed_in": "r²SCAN", "starting_structure": "a calculated one from the Alexandria database"}, "ground_state": {"method": "r²SCAN", "program": "dft", "energy_above_hull_meV_per_atom": 34, "magnetic_order": "none"}, "notes_on_the_results": {"notes": ["In the vibration at 371 cm⁻¹, with the largest move of an atom taken as 0.1 Å, the first-order changes of length include −0.09 to +0.11 Å for Ca–N (2.33 to 2.61 Å long, and changing most at 2.35) and −0.02 to 0.00 Å for Ca–Se (2.95 to 3.30 Å long, and changing most at 2.95).", "For the three strongest lines, the sites with at least 15% of the kinetic energy are: N (81%) in the A1 line at 371 cm⁻¹; Se (75%) in the A1 line at 150 cm⁻¹; Ca1 (59%) in the A1 line at 197 cm⁻¹. An element's sites are numbered in the structure's order.", "With a least direct gap of only 1.59 eV in r²SCAN, the Raman strengths are rough, and in our test a gap of 1.2 eV gave ZnO the wrong strongest line. They grow fast as a gap narrows, so any error in the gap shows in them, and a laser of 2.33 eV that is near the real gap, or above it, gives other strengths, by resonance.", "Polar modes are given at their transverse frequencies, with only the Raman area that is scattered within about 15 cm⁻¹ of those. Their longitudinal and oblique waves scatter at other frequencies, up to 507 cm⁻¹, and are left out of the lines, the total and the shares."]}, "run_times": {"this_property": ["r²SCAN DFPT Γ-point phonons, permittivity and Born charges with their ground state (7 atoms, 100 k-points, further k-points of its own for the field's response): 53 s on 16 vCPUs (Intel Xeon).", "r²SCAN DFPT Raman tensors and χ⁽²⁾ with their ground state (7 atoms, 5×5×5 k-mesh, 8×8×8 k-mesh for the density and further k-points of its own for the field's response): 1.7 min on 16 vCPUs (Intel Xeon).", "Together these used 42 vCPU-minutes."]}}